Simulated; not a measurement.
{"formula": "Mg2Cu2Zn", "space_group": "C2/c", "property": "optical response and colour of a metal", "method": {"name": "r²SCAN", "program": "dft", "known_error": "In our tests on 21 metals, its reflectance near 633 nm missed the measured one by 4 percentage points in the median, but by 19 to 28 in copper, TiN and AuAl₂, and in an earlier test by 38 in VN."}, "notes": ["The spectrum is that of independent particles, without local fields or spin–orbit coupling. The free electrons' damping isn't calculated, but taken as 0.1 eV. The transitions between bands are smeared by 0.1 eV, and their lifetimes, which would smooth peaks and dips, are left out.", "A reflectance is a flat surface's at normal incidence, and the colour is that of its mirror reflection in daylight. They and ε are means over polarisations. The film is free-standing and has that mean ε, and the sunlight is AM1.5G. The sphere is far smaller than the wavelength, and a value for a range is a mean over photon energy.", "r²SCAN puts the filled d bands of Cu too high, so any transitions from them begin too low, in a true metal by some tenths of an eV.", "The lowest plasmon is taken as the first energy at which ε₁ rises through zero with an ε₂ under 2, or under 5 if that zero is sharp. The strongest peak of energy loss can lie far higher. Over 8 eV ε₁ often grazes zero, so the plasmon can be many eV wide, and another zero could have counted. Its energy hasn't been tested against measurement."], "structure": {"cell": {"a": 8.869, "b": 5.123, "c": 7.134, "beta": 104.65}, "sites": [["Mg", "8f", 0.1542, 0.1349, 0.1487], ["Cu", "8f", 0.129, 0.364, 0.4918], ["Zn", "4e", 0, 0.6834, 0.25]], "relaxed_in": "r²SCAN", "starting_structure": "a calculated one from the Alexandria database"}, "values": {"unscreened_plasma_energy_of_free_electrons_eV": 6.33, "least_unscreened_plasma_energy_over_polarisations_eV": 5.61, "polarisation_of_plasmon_and_onset": "in the direction in which the crystal conducts best", "lowest_plasmon_eV": 11.5, "interband_onset_eV": null, "reflectance_percent": {"450 nm": 73, "550 nm": 79, "633 nm": 80, "650 nm": 81}, "permittivity_at_633_nm": {"ε1": -23, "ε2": 17}, "interband_ε2": {"0.5 eV": 86, "0.75 eV": 53, "1 eV": 45, "1.25 eV": 42, "1.5 eV": 35, "2 eV": 16, "3 eV": 7.7, "5 eV": 3.2}, "plasmonic_quality_−ε1/ε2_at_633_nm": 1.4, "colour_CIELAB": {"L*": 91, "a*": 0, "b*": 4, "C*": 4}, "sunlight_absorbed_by_an_opaque_piece_percent": 21, "daylight_through_a_10_nm_film_percent": 23, "width_of_hyperbolic_range_eV": 0.0, "absorption_of_a_small_sphere_in_water_um2_per_um3": {"400 to 700 nm": 13, "700 to 1350 nm": 2.3}, "mean_interband_ε2_from_800_to_2500_nm": 49}, "ground_state": {"method": "r²SCAN", "program": "dft", "energy_above_hull_meV_per_atom": 59, "magnetic_order": "none"}, "notes_on_the_results": {"notes": ["The free electrons' plasma energy is 6.33 eV (6.9 perpendicular to the ab plane, 6.5 along b and 5.6 along a). The plasmon is given for light polarised in the direction in which the crystal conducts best. With the transitions between bands, the lowest plasmon lies at 11.50 eV, where that polarisation's ε₁ rises through zero and ε₂, with the free electrons' part, is 0.76.", "For light polarised in the direction in which the crystal conducts best, the ε₂ of the transitions between bands is already over 1 at 0.3 eV, the lowest energy that is looked at, so no onset is given. A clear window, in which it stays under 1 just above the plasmon, is looked for only where the plasmon lies under 5 eV.", "The absorption of a small sphere of it in water has no strong, clear peak between 0.5 and 5 eV, but rises to 165 μm² per μm³ by 5 eV. The sphere's plasmon needs ε₁ near −3.5 and a small ε₂."]}, "run_times": {"this_property": ["r²SCAN single point with independent-particle optics (10 atoms, 405 k-points, 120 bands, k·p interpolation between the k-points): 76 s on 16 vCPUs (AMD EPYC)."]}}